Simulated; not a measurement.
{"formula": "Ag6MgMo10O33", "space_group": "P1", "property": "orbital make-up of the electronic states", "method": {"name": "r²SCAN+U (U = 2.7 eV on Mo), with Löwdin's projections of the states", "program": "our DFT code", "known_error": "In our tests on eleven compounds of Cr to Ni, VASP's U, which acts on other orbitals than our DFT code's, gave the d states 1 to 9 points more of the valence edge, in one made the lowest empty state another band's, and moved the d states' centre up by up to 0.4 eV and the anion's p down by up to 0.6 in the five where those were compared, while another choice of orbitals often changes a share by 10 to 60% of itself."}, "notes": ["Our DFT code projects the states on free atoms' orbitals, made orthogonal by Löwdin's method, and our own script averages over energy, so counts and shares are approximate.", "A shell's centre is the mean energy of the middle 80% of its filled states, over all its element's atoms, and its marks are the means around their 10% and 90% points. Its count includes its share of the bonds, so a formally empty shell has one too.", "What a shell has below the lowest energy that is counted, as in the 2s bands of N, O and F, is left out, so its count can be short.", "Energies are from the valence-band top, and states are counted down to −12 eV. A shell may have gaps between its marks, so its centre is a mean and needn't be a level. Weight in a distant band can pull a mark far out, and the centre too.", "The U lowers the filled states of the shell that it acts on and raises the empty ones, so these figures depend on its size.", "The shares of the highest filled and the lowest empty state are means over any states that are degenerate with them. Those within 0.3 eV can differ, since a flatter band nearby can outweigh that state.", "The rest of the states lies in shells that aren't named, such as most elements' outer s, or in no orbital, as between the atoms. Most metals' empty p shells aren't projected on, so their neighbours' counts and shares take in part of that weight.", "The remaining notes are on the crystal's structure and ground state.", "The gap in r²SCAN+U may be too narrow, but a U on Mo or W can also open a gap in a crystal that is really a metal.", "r²SCAN+U can choose the wrong magnetic order, or give one to a crystal that really has none.", "A U can give moments to a compound with one d electron that really has none, as it does the metal SrVO₃, and VO₂, whose ions really pair."], "caution": "The crystal's structure or ground state is in some doubt; see the notes after the results.", "values": {"filled_shells": {"Ag 4d": {"electrons_per_atom": 9.8, "centre_eV": -2.52, "lower_mark_eV": -4.5, "upper_mark_eV": -1.4}, "Mo 4d": {"electrons_per_atom": 3.4, "centre_eV": -5.74, "lower_mark_eV": -7.2, "upper_mark_eV": -2.9}, "O 2p": {"electrons_per_atom": 4.8, "centre_eV": -4.37, "lower_mark_eV": -6.7, "upper_mark_eV": -2.3}}, "shares_within_0.3_eV_of_the_valence_band_top_percent": {"Mo 4d": 44, "O 2p": 43, "Ag 4d": 8, "the rest": 6}, "shares_within_0.3_eV_of_the_conduction_band_bottom_percent": {"Mo 4d": 63, "O 2p": 29, "Ag 4d": 1, "the rest": 7}, "shares_of_the_highest_filled_state_percent": {"O 2p": 46, "Mo 4d": 43, "Ag 4d": 6, "the rest": 5}, "shares_of_the_lowest_empty_state_percent": {"Mo 4d": 64, "O 2p": 26, "Ag 4d": 1, "the rest": 9}}, "structure": {"cell": {"a": 7.597, "b": 8.466, "c": 11.471, "alpha": 77.53, "beta": 76.08, "gamma": 75.45}, "sites": [["Ag", "1a", 0, 0, 0], ["Ag", "1a", 0.1104, 0.7354, 0.4415], ["Ag", "1a", 0.2181, 0.3467, 0.4605], ["Ag", "1a", 0.345, 0.9017, 0.5344], ["Ag", "1a", 0.8124, 0.722, 0.906], ["Ag", "1a", 0.9179, 0.3541, 0.9653], ["Mg", "1a", 0.4133, 0.9472, 0.0196], ["Mo", "1a", 0.0175, 0.5823, 0.1813], ["Mo", "1a", 0.1177, 0.136, 0.2489], ["Mo", "1a", 0.2866, 0.5347, 0.7235], ["Mo", "1a", 0.3896, 0.3579, 0.0337], ["Mo", "1a", 0.4133, 0.1501, 0.7522], ["Mo", "1a", 0.5157, 0.5756, 0.1949], ["Mo", "1a", 0.6202, 0.1131, 0.2469], ["Mo", "1a", 0.7306, 0.5473, 0.6576], ["Mo", "1a", 0.7507, 0.3512, 0.3937], ["Mo", "1a", 0.8506, 0.1425, 0.6991], ["O", "1a", 0.0144, 0.3532, 0.3345], ["O", "1a", 0.0422, 1.0051, 0.6435], ["O", "1a", 0.0935, 0.6728, 0.7797], ["O", "1a", 0.1257, 0.3539, 0.0931], ["O", "1a", 0.1471, 0.0078, 0.3842], ["O", "1a", 0.1785, 0.0048, 0.1282], ["O", "1a", 0.2164, 0.3304, 0.8035], ["O", "1a", 0.2562, 0.5269, 0.5794], ["O", "1a", 0.2844, 0.5293, 0.1596], ["O", "1a", 0.3221, -0.0066, 0.8615], ["O", "1a", 0.3724, 0.509, 0.9063], ["O", "1a", 0.3644, 0.1422, 0.6149], ["O", "1a", 0.3776, 0.1838, 0.2129], ["O", "1a", 0.4011, 0.693, 0.3038], ["O", "1a", 0.4763, 0.6626, 0.6696], ["O", "1a", 0.4636, 0.1752, 0.9679], ["O", "1a", 0.5543, 0.3336, 0.7126], ["O", "1a", 0.5362, 0.3488, 0.3363], ["O", "1a", 0.5554, 0.7261, 0.0487], ["O", "1a", 0.5775, 0.9808, 0.3809], ["O", "1a", 0.6027, 0.3642, 0.087], ["O", "1a", 0.6624, 0.0183, 0.7464], ["O", "1a", 0.6829, 0.5161, 0.4733], ["O", "1a", 0.7136, -0.0092, 0.1359], ["O", "1a", 0.7559, 0.5265, 0.8065], ["O", "1a", 0.7783, 0.5232, 0.2134], ["O", "1a", 0.7674, 0.1833, 0.5103], ["O", "1a", 0.8456, 0.6998, 0.5812], ["O", "1a", 0.8447, 0.1741, 0.2574], ["O", "1a", 0.9108, 0.3517, 0.6214], ["O", "1a", 0.8791, 0.151, 0.8434], ["O", "1a", 0.9797, 0.706, 0.2885], ["O", "1a", 0.9989, 0.7152, 0.0451]], "relaxed_in": "r²SCAN+U (U = 2.7 eV on Mo)", "starting_structure": "a calculated one from the Materials Project"}, "ground_state": {"method": "r²SCAN+U", "program": "our DFT code", "energy_above_hull_meV_per_atom": 50, "magnetic_order": "ferrimagnetic"}, "notes_on_the_results": {"notes": ["The remaining notes are on the crystal's structure and ground state.", "The crystal's relaxation moved far from the starting structure.", "Its opposed Mo moments are equal, as in an antiferromagnet, and it counts as ferrimagnetic only because no symmetry relates their sites.", "The electrons with a U may settle in several states, and this is the lowest that a search found in this cell."]}, "run_times": {"this_property": ["Our DFT code, r²SCAN+U single point with density of states (50 atoms, 36 k-points, 280-point k-mesh for the density of states, spin-polarised): 47 min on 16 vCPUs (Intel Xeon)."]}}